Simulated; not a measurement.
{"subject": "Diffusion of one Pt adatom on Co(10-10)", "series": ["Adatoms on Co(10-10), in which the adatom changes", "Pt adatoms on metals' hcp (10-10) faces, in which the substrate's metal changes"], "substrate": "The cell has Co₆₄ and one adatom, in 10.06 × 8.18 Å at 90°, and is 23.1 Å high. It was cut from the hcp crystal (a = 2.516 Å in RPBE, and r²SCAN+rVV10's c/a of 1.626), with close-packed rows along x, and its lowest 24 atoms are held. In RPBE the slab's moments of over 0.3 μB are all parallel. The clean slab was relaxed in each semilocal method, also from one random shake, which found nothing lower by over 0.02 eV. No other reconstruction was tried, whatever the real face does.", "method": {"RPBE": "Plane-wave PAW in the DFT code, with a cutoff of 420 eV (the middle of a smooth one), 3 × 4 k-points shifted off Γ, Gaussian smearing of 0.15 eV extrapolated to zero, and a dipole correction. Spin is collinear, with a free moment. Each site and saddle is converged to 0.03 eV/Å on DFT's own forces, and each saddle's DFT curvature along its path is negative or nearly zero, unless a doubt says otherwise. Forces had an SCF tolerance of 1e-6 eV an atom, which is looser than the default. Each energy had the default, and the program's search for lower electronic states. In a magnetic slab that search keeps the order of the slab's moments.", "r²SCAN+rVV10": "Converged in the same way at its own lattice constant (-2.1%), with a cutoff of 570 eV. RPBE's points didn't give its barriers, so it had a search of its own, from those paths.", "search": "The learned potential PET-OMat-S v1.0.0, corrected to this case's 159 RPBE points, proposed the structures. From 8 unlike places it found 2 sites and traced 4 paths between sites, and 5 exchanges with one surface atom, of which DFT followed the lowest if it came within about 0.6 eV of the hops. Every energy here is DFT's, but which sites a saddle joins, and the stability of each point in other directions, rest on that corrected potential.", "left_out": "The energies have no zero-point or thermal part, and no spin–orbit coupling. The cell is neutral, and the surface has no defects but those named."}, "known_errors": ["Against 87 measured barriers on flat faces, mostly of metals, r²SCAN+rVV10's median error is 26% (0.08 eV), more often too high than too low, which misses our mark of 20%. Between cases that share an adatom or a substrate and differ by over 0.1 eV, it has the right order in 169 of 186 pairs, with a mean error of 47% of the mean difference. The measurements have errors too, and those of different laboratories sometimes differ severalfold. On the 67 that all three have, the median errors are 25% in r²SCAN+rVV10, 26% in PBEsol and 19% in RPBE.", "Against 26 measured adsorption energies of metal atoms, nearly all on metals, r²SCAN+rVV10's median error is 26% (0.53 eV; always guessing the measured median gives 15%), and it binds too strongly in 21. That misses our mark of 10%.", "A harder search from other starts, begun on another potential, was made for 24 random cases of this sort. It changed none of 31 barriers by over 0.03 eV, and 2 more had a value in only one of the searches. Rearranged structures are only met by chance, and it met one over 0.1 eV below the usual search's lowest in 1 of those cases. In one its lowest site was 1.6 eV (20%) higher.", "In 15 random cases on flat metals, two more layers with a finer k-mesh and more vacuum changed barriers by a mean of 0.01 eV (2% of their mean size) and at most 0.03 eV, and adsorption energies by a mean of 0.04 eV (1% or less of their mean size) and at most 0.14 eV. In 1 case the larger cell gave no barrier. In one more the two cells' lowest sites were unlike structures, 2.8 eV apart.", "In 11 random cases on flat metals, a wider cell changed barriers by a mean of 0.01 eV (3% of their mean size) and at most 0.07 eV, and adsorption energies by a mean of 0.04 eV (1% of their mean size) and at most 0.11 eV. In one more the two cells' lowest sites were unlike structures, 1.1 eV apart."], "meanings": "An adsorption energy is from the clean slab and the free atom, and is negative where the atom binds. A barrier for hopping is the highest saddle on the lowest route that was found from the adatom's lowest site to a copy of it, less that site's energy. A structure counts as rearranged, and not as a site, if an atom of the slab has left its place, or if the adatom lies over 2 Å below where it would touch the slab from above (by covalent radii). In an exchange the adatom takes a surface atom's place, and that atom becomes the adatom. Its barrier also counts from the lowest site.", "doubts": ["Some of these results are doubtful; see the notes after them."], "energies_eV": {"barrier for hopping, in the easiest direction": {"RPBE": 0.126, "r²SCAN+rVV10": 0.096}, "barrier for hopping, in any other direction": {"RPBE": 0.931, "r²SCAN+rVV10": 1.104}, "barrier for exchange with a surface atom": {"RPBE": 0.961, "r²SCAN+rVV10": 0.768}, "adsorption energy": {"RPBE": -4.863, "r²SCAN+rVV10": -5.937}}, "rates_per_second": {"about": "At 25, 100, 250 and 400 °C, for crossing one copy of that saddle from the site that its barrier counts from, by transition-state theory with no tunnelling or recrossing. Every method takes RPBE's prefactors, which treat the adatom alone, on a held slab, as a quantum harmonic oscillator. The prefactors haven't been checked against measurements, and an error of 0.1 eV in a barrier changes a rate 49-fold at 25 °C and 5.6-fold at 400 °C.", "hopping, in the easiest direction": {"prefactor": "2.5e12, 2.5e12, 2.5e12, 2.5e12 (from vibrations of 1.4, 2.3 and 4.0 THz at the site, and 1.3 and 4.1 THz across the saddle)", "RPBE": "1.8e10, 4.9e10, 1.5e11, 2.8e11", "r²SCAN+rVV10": "5.9e10, 1.2e11, 2.9e11, 4.7e11"}, "hopping, in any other direction": {"prefactor": "1.3e12, 1.3e12, 1.3e12, 1.3e12 (from vibrations of 1.4, 2.3 and 4.0 THz at the site, and 2.4 and 4.2 THz across the saddle)", "RPBE": "2.3e-4, 3.3e-1, 1.3e3, 1.3e5", "r²SCAN+rVV10": "2.7e-7, 1.5e-3, 2.9e1, 6.8e3"}, "exchange with a surface atom": {"prefactor": "2.5e12, 2.5e12, 2.5e12, 2.5e12 (assumed to be that for hopping in the easiest direction, so these rates may be tenfold off or more)", "RPBE": "1.4e-4, 2.6e-1, 1.4e3, 1.6e5", "r²SCAN+rVV10": "2.6e-1, 1.0e2, 9.9e4, 4.4e6"}}, "routes_in_RPBE": {"barrier for hopping, in the easiest direction": "The route runs along the close-packed rows. On the corrected potential the route has 2 moves, of 1.3 and 1.2 Å, and advances by (-2.5, 0.0) Å.", "barrier for hopping, in any other direction": "The route runs across the close-packed rows. On the corrected potential the route has 1 move, of 4.1 Å, and advances by (0.0, -4.1) Å.", "barrier for exchange with a surface atom": "On the corrected potential the Co atom that is pushed out ends 4.3 Å from where the adatom was, across the close-packed rows."}, "sites_and_saddles_in_RPBE": {"lowest site": {"place": "a long bridge, in the trough", "nearest_neighbours_A": "2 Co at 2.51, 2 Co at 2.52", "height_over_the_clean_slab's_outermost_atom_A": 1.52, "most_displaced_atom_of_the_slab": "Co, by 0.05 Å", "adatom's_Bader_charge_e": -0.54, "adatom's_Hirshfeld_moment_muB_along_the_top_layer's": 0.52, "change_in_the_work_function_eV": -0.08, "atoms_around_the_adatom_A": "Pt 0.00 0.00 0.00; Co 0.00 2.04 -1.47; Co 0.00 -2.04 -1.47; Co -1.29 0.00 -2.17; Co 1.30 0.00 -2.17; Co -2.52 2.05 -1.48; Co -2.52 -2.06 -1.48; Co 2.52 2.06 -1.48; Co 2.52 -2.06 -1.48"}, "saddle of the hop in the easiest direction": {"energy_over_the_lowest_site_eV": 0.126, "place": "a hollow of the trough", "nearest_neighbours_A": "1 Co at 2.37, 3 Co at 2.71, 1 Co at 2.72", "height_over_the_clean_slab's_outermost_atom_A": 1.5, "most_displaced_atom_of_the_slab": "Co, by 0.24 Å", "adatom's_Bader_charge_e": -0.56, "adatom's_Hirshfeld_moment_muB_along_the_top_layer's": 0.53, "change_in_the_work_function_eV": -0.03, "adatom's_rough_share_of_the_motion_along_the_path": 0.94, "atoms_around_the_adatom_A": "Pt 0.00 0.00 0.00; Co 0.00 0.00 -2.37; Co 1.23 -1.97 -1.41; Co -1.23 -1.97 -1.41; Co 1.23 1.97 -1.41; Co -1.23 1.97 -1.41; Co 2.53 0.00 -2.11; Co -2.54 0.00 -2.11; Co 0.00 -2.08 -3.59; Co 0.00 2.08 -3.59"}, "saddle of the hop in another direction": {"energy_over_the_lowest_site_eV": 0.931, "place": "a short bridge, on a row", "nearest_neighbours_A": "2 Co at 2.35", "height_over_the_clean_slab's_outermost_atom_A": 1.96, "most_displaced_atom_of_the_slab": "Co, by 0.09 Å", "adatom's_Bader_charge_e": -0.47, "adatom's_Hirshfeld_moment_muB_along_the_top_layer's": 0.64, "change_in_the_work_function_eV": -0.05, "adatom's_rough_share_of_the_motion_along_the_path": 0.92, "atoms_around_the_adatom_A": "Pt 0.00 0.00 0.00; Co -1.34 0.00 -1.93; Co 1.34 0.00 -1.93; Co 0.00 -2.03 -2.53; Co 0.00 2.03 -2.53; Co 0.00 0.00 -4.04; Co 2.53 -2.05 -2.61; Co -2.53 -2.05 -2.61; Co 2.53 2.05 -2.61; Co -2.53 2.05 -2.61"}, "saddle of the exchange": {"energy_over_the_lowest_site_eV": 0.961, "nearest_neighbours_A": "1 Co at 2.42, 2 Co at 2.44, 1 Co at 2.89, 1 Co at 2.90", "height_over_the_clean_slab's_outermost_atom_A": 1.22, "most_displaced_atom_of_the_slab": "Co, by 1.38 Å, with its neighbours 2 Co at 2.25, 1 Pt at 2.42 Å", "adatom's_Bader_charge_e": -0.63, "adatom's_Hirshfeld_moment_muB_along_the_top_layer's": 0.48, "change_in_the_work_function_eV": -0.03, "adatom's_rough_share_of_the_motion_along_the_path": 0.29, "atoms_around_the_adatom_A": "Pt 0.00 0.00 0.00; Co -0.01 2.38 -0.40; Co 1.31 -0.86 -1.88; Co -1.32 -0.86 -1.87; Co 2.35 1.23 -1.13; Co -2.37 1.24 -1.13; Co -0.01 -2.88 -1.16; Co 1.24 1.28 -3.27; Co -1.25 1.28 -3.27; Co 2.52 -2.82 -1.20; Co -2.53 -2.81 -1.20; Co -0.01 -0.76 -4.04; Co 1.33 3.39 -1.90; Co -1.34 3.39 -1.90"}, "end of the exchange": {"nearest_neighbours_A": "1 Co at 2.56, 4 Co at 2.57, 2 Co at 2.60, 2 Co at 2.64", "height_over_the_clean_slab's_outermost_atom_A": 0.24, "most_displaced_atom_of_the_slab": "Co, by 2.66 Å, with its neighbours 1 Co at 2.29, 1 Co at 2.36, 1 Co at 2.37, 1 Pt at 2.56 Å", "place": "in the place of the atom that it pushed out", "adatom's_Bader_charge_e": -0.79, "adatom's_Hirshfeld_moment_muB_along_the_top_layer's": 0.36, "change_in_the_work_function_eV": -0.24, "atoms_around_the_adatom_A": "Pt 0.00 0.00 0.00; Co -0.01 -2.31 1.10; Co -1.30 2.05 -0.85; Co 1.30 2.05 -0.85; Co 2.56 0.00 -0.20; Co -2.56 0.00 -0.20; Co 1.33 -2.07 -0.83; Co -1.33 -2.06 -0.84; Co 1.28 -0.02 -2.31; Co -1.28 -0.01 -2.31; Co 0.00 2.04 -3.03; Co 0.00 -2.06 -3.04; Co 0.00 4.02 -0.25"}}, "in_the_other_searches": {"r²SCAN+rVV10": {"lowest site": {"place": "0.5 Å from a hollow of the trough", "nearest_neighbours_A": "1 Co at 2.37, 2 Co at 2.55, 1 Co at 2.72, 2 Co at 2.77", "size_of_the_adatom's_moment_muB": 0.53}, "saddle of the easiest hop": {"place": "a long bridge, in the trough", "nearest_neighbours_A": "2 Co at 2.45, 2 Co at 2.49", "size_of_the_adatom's_moment_muB": 0.53}}}, "clean_surface": {"work_function_eV": {"RPBE": 4.54, "r²SCAN+rVV10": 4.82}, "top_layer's_d_band_centre_from_the_Fermi_level_eV": {"RPBE": {"Co": -1.37}}, "largest_Hirshfeld_moment_of_an_atom_muB": {"RPBE": 1.88, "r²SCAN+rVV10": 1.96}}, "free_atom": {"moment_muB": {"RPBE": 2.0, "r²SCAN+rVV10": 2.0}}, "notes_on_the_results": {"doubts": ["In RPBE the routes are those of an earlier round of the search. The last round's corrected potential lost one of them, or put its site or top at a point that DFT hadn't converged, within 0.1 eV."]}, "run_times": ["r²SCAN+rVV10 relaxation of a bulk metal in the DFT code (2 atoms): 14 s on 8 vCPUs (AMD EPYC).", "r²SCAN+rVV10 relaxation of a clean slab (64 atoms): 392 s on 16 vCPUs (AMD EPYC).", "RPBE relaxation of a bulk metal in the DFT code (2 atoms): 13 s on 8 vCPUs (AMD EPYC).", "RPBE relaxation of a clean slab, 2 runs (64 atoms): 38 to 169 s each on 16 vCPUs (AMD EPYC).", "search for sites and paths on the learned potential PET-OMat-S v1.0.0 (65 atoms): 133 s on 8 vCPUs (Intel Xeon).", "RPBE single points that steer the search in the DFT code, 6 runs (65 atoms): 10 to 22 s each on one H100.", "search for sites and paths on the learned potential PET-OMat-S v1.0.0, corrected to the DFT points so far, 7 runs (65 atoms): 291 to 873 s each on 8 vCPUs (AMD EPYC, Intel Xeon).", "RPBE points that settle a minimum, and its search for lower states, in the DFT code, 8 runs (65 atoms): 29 to 74 s each on one H100.", "RPBE points that settle a saddle, and its search for lower states, in the DFT code, 11 runs (65 atoms): 37 to 173 s each on one H100.", "RPBE single point of a clean slab, with the search for lower states, in the DFT code (64 atoms): 175 s on 16 vCPUs (AMD EPYC).", "RPBE states of a free atom in the DFT code (1 atoms): 24 s on 8 vCPUs (AMD EPYC).", "RPBE single points for the adatom's vibrations in the DFT code, 3 runs (65 atoms): 27 to 29 s each on one H100.", "r²SCAN+rVV10 single point of a clean slab, with the search for lower states, in the DFT code (64 atoms): 1,036 s on 16 vCPUs (AMD EPYC 9755).", "r²SCAN+rVV10 states of a free atom in the DFT code (1 atoms): 323 s on 8 vCPUs (AMD EPYC).", "r²SCAN+rVV10 points that settle a minimum, and its search for lower states, in the DFT code, 5 runs (65 atoms): 39 to 86 s each on one H100.", "r²SCAN+rVV10 points that settle a saddle, and its search for lower states, in the DFT code, 4 runs (65 atoms): 50 to 258 s each on one H100.", "search for sites and paths on the learned potential PET-MAD-S v1.6.0, corrected to the DFT points so far, 8 runs (65 atoms): 147 to 725 s each on 8 vCPUs (AMD EPYC, Intel Xeon).", "r²SCAN+rVV10 single points that steer the search in the DFT code, 2 runs (65 atoms): 14 to 22 s each on one H100."]}